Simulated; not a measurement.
{"formula": "EuS", "space_group": "Fm-3m", "property": "relaxed structure and ground state", "method": {"name": "HSEsol", "program": "our DFT code", "in_general": "The crystal is relaxed with density functional theory in our DFT code, a plane-wave PAW code, using HSEsol, a hybrid of PBEsol with a quarter of exact exchange at short range, with spin. DFT starts from a learned potential's guess (PET-MAD or PET-OMat) where that lies near the starting structure, and from the starting structure too where the guess goes far. A few collinear magnetic orders are tried wherever a moment survives, and the relaxation keeps the starting symmetry unless such an order lowers it. All this is at 0 K, for perfectly ordered crystals, without zero-point energy, spin–orbit coupling, a Hubbard U or long-range dispersion forces. Here r²SCAN relaxes each crystal first and searches its magnetic orders. HSEsol then relaxes it again on a coarser k-mesh, and its energy is corrected to the usual mesh by the change that r²SCAN shows between the two. In HSE06, where we tested it, that leaves an error of about 2 meV per atom in an insulator, and up to 20 in a metal. Where both functionals give a crystal no moments and a gap of over 0.15 eV, and r²SCAN shows that the coarser mesh displaces its structure, that is corrected in the same way.", "caveats": ["With divalent europium a hybrid's gap can depend on the code. In HSE06, on the same structures of 18 such crystals, VASP's gap was 6 to about 75% narrower than that of our DFT code, with a median of 13%. The difference was mostly about 0.2 eV, so it matters most in narrow gaps. Our DFT code is probably nearer to HSE06's own result, since its all-electron and PAW gaps agreed within 3% in three such crystals, though no independent code has confirmed that.", "HSEsol keeps HSE06's screening length, which HSE06's authors chose partly by its agreement with 13 solids' measured band gaps, and this crystal may have been among them."]}, "notes": ["Eu's 4f electrons are in the valence. Functionals often place such levels poorly, and we haven't tested HSEsol on them."], "caution": "Some of these results are doubtful; see the notes after them.", "values": {"volume_Å3_per_atom": 25.56, "density_g_per_cm3": 5.98, "formation_energy_eV_per_atom": -2.374, "band_gap_eV": 0.4, "least_direct_gap_eV": 0.67, "magnetic_order": "ferromagnetic", "net_spin_moment_μB_per_formula_unit": 7.0, "largest_atomic_spin_moment_μB": 6.87}, "structure": {"cell": {"a": 5.892}, "sites": [["Eu", "4a", 0, 0, 0], ["S", "4b", 0.5, 0.5, 0.5]], "relaxed_in": "HSEsol", "starting_structure": "a measured one from the Crystallography Open Database", "before_relaxation": {"space_group": "Fm-3m", "cell": {"a": 5.969}, "sites": [["Eu", "4a", 0, 0, 0], ["S", "4b", 0.5, 0.5, 0.5]]}}, "measured": ["Measured at an unlisted temperature: a = 5.969 Å (Nowacki, Zeitschrift für Kristallographie, 1938; COD 8104348). Cells that old were often given in kX units, and so may be 0.2% too short. The relaxed volume is 3.8% smaller."], "notes_on_the_results": {"notes": ["Relaxed EuS: space group Fm-3m, 2 atoms in the primitive cell, 25.56 Å³ per atom, 5.98 g/cm³", "Neighbours: Eu has 6 S at 2.95 Å [EuS₆ octahedron]. S has 6 Eu at 2.95 Å.", "Formation energy: −2.374 eV per atom, from distorted bcc Eu (space group Cmme, antiferromagnetic in the lowest state that our search found in HSEsol) and orthorhombic S₈ (space group Fddd).", "Magnetism: ferromagnetic, with a net moment of 7.00 μB per formula unit (μ₀M = 1.596 T). The pairs that S bridges at over 140° are Eu–S–Eu at 5.89 Å (180°). The moments within atomic spheres, whose radii are about 0.4 of each atom's shortest bond and so grow with it, are Eu 6.87, S −0.06 μB. r²SCAN's lowest order has no gap, so the orders were also searched in r²SCAN with a U, and its best with opposed spins was then relaxed in HSEsol too. In HSEsol that lies 7.5 meV per Eu above parallel spins. In r²SCAN itself, the best order with opposed spins lies 27 meV per Eu above parallel spins.", "HSEsol began from r²SCAN's result, and ran on a coarser k-mesh. r²SCAN makes this crystal a metal, unlike HSEsol, so it can't correct the energy for that mesh, which may leave it off by a few meV per atom.", "r²SCAN had relaxed the crystal to 25.33 Å³ per atom.", "Band gap (HSEsol): 0.40 eV, indirect, from Γ to X. Both edges belong to the majority spin. The least direct gap within one spin is 0.67 eV, at X. On this structure r²SCAN has no gap."]}, "run_times": {"this_calculation": ["Our DFT code, r²SCAN single point, 12 runs (spin-polarised): from 5 s (2 atoms, 1,024 k-points) to 64 s (8 atoms, 432 k-points, light settings) on 4 vCPUs, summing to 5.0 min.", "Our DFT code, r²SCAN single point, 2 runs (spin-polarised): 13 s (4 atoms, 2,048 k-points) and 39 s (8 atoms, 1,024 k-points) on 16 vCPUs (Intel Xeon).", "Our DFT code, r²SCAN relaxation, 2 runs (2 atoms, spin-polarised): 59 s (12×12×12 k-mesh, 5 steps) and 78 s (16×16×16 k-mesh, 4 steps) on 4 vCPUs (Intel Xeon).", "Our DFT code, r²SCAN relaxation (4 atoms, 2,048 k-points, spin-polarised, 4 steps): 58 s on 16 vCPUs (Intel Xeon).", "Our DFT code, r²SCAN+U single point, 14 runs (spin-polarised): from 2 s (2 atoms, 5×5×5 k-mesh, light settings) to 25 s (8 atoms, 128 k-points, light settings) on 4 vCPUs (Intel Xeon), summing to 2.3 min.", "Our DFT code, r²SCAN+U search for the lowest filling of the orbitals, 2 runs (2 atoms, 4×4×4 k-mesh, spin-polarised, light settings): 2 to 13 s each on 4 vCPUs (Intel Xeon).", "Our DFT code, HSEsol single point, 6 runs (spin-polarised): from 2.0 min (2 atoms, 1,024 k-points) to 12 min (4 atoms, 512 k-points) on 16 vCPUs (Intel Xeon), summing to 49 min.", "Our DFT code, PBEsol+U single point, 6 runs (spin-polarised): from 1 s (2 atoms, 4×4×4 k-mesh) to 3 s (4 atoms, 32 k-points) on 4 vCPUs (Intel Xeon), summing to 9 s.", "Our DFT code, PBEsol+U search for the lowest filling of the orbitals, 2 runs (2 atoms, 4×4×4 k-mesh, spin-polarised, light settings): 2 s each on 4 vCPUs (Intel Xeon).", "Our DFT code, HSEsol relaxation, 3 runs (spin-polarised, 4 steps): from 3.9 min (2 atoms, 1,024 k-points) to 20 min (4 atoms, 512 k-points) on 16 vCPUs (Intel Xeon), summing to 33 min.", "Our DFT code, r²SCAN single point with band energies, 2 runs (2 atoms, 16×16×16 k-mesh, spin-polarised): 11 s (bands at 5 k-points) and 13 s (bands at 145 k-points) on 4 vCPUs (Intel Xeon).", "Our DFT code, HSEsol single point with band energies, 3 runs (2 atoms, 7×7×7 k-mesh, spin-polarised): from 19 s to 54 s (both of those: bands at 2 k-points) on 16 vCPUs (Intel Xeon), summing to 95 s.", "Together these used 23 vCPU-hours."]}}